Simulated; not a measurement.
{"formula": "In2VF6", "space_group": "P2_1/c", "property": "orbital make-up of the electronic states", "method": {"name": "r²SCAN+U (U = 1 eV on V), with Löwdin's projections of the states", "program": "our DFT code", "known_error": "In our tests on eleven compounds of Cr to Ni, VASP's U, which acts on other orbitals than our DFT code's, gave the d states 1 to 9 points more of the valence edge, in one made the lowest empty state another band's, and moved the d states' centre up by up to 0.4 eV and the anion's p down by up to 0.6 in the five where those were compared, while another choice of orbitals often changes a share by 10 to 60% of itself."}, "notes": ["Our DFT code projects the states on free atoms' orbitals, made orthogonal by Löwdin's method, and our own script averages over energy, so counts and shares are approximate.", "A shell's centre is the mean energy of the middle 80% of its filled states, over all its element's atoms, and its marks are the means around their 10% and 90% points. Its count includes its share of the bonds, so a formally empty shell has one too.", "What a shell has below the lowest energy that is counted, as in the 2s bands of N, O and F, is left out, so its count can be short.", "Energies are from the valence-band top, and states are counted down to −12 eV, or −17 for In 5s. A shell may have gaps between its marks, so its centre is a mean and needn't be a level. Weight in a distant band can pull a mark far out, and the centre too.", "The U lowers the filled states of the shell that it acts on and raises the empty ones, so these figures depend on its size.", "The shares of the highest filled and the lowest empty state are means over any states that are degenerate with them. Those within 0.3 eV can differ, since a flatter band nearby can outweigh that state.", "The rest of the states lies in shells that aren't named, such as most elements' outer s, or in no orbital, as between the atoms. Most metals' empty p shells aren't projected on, so their neighbours' counts and shares take in part of that weight.", "These states are calculated without spin–orbit coupling, which would split In 5p.", "The remaining notes are on the crystal's structure and ground state.", "A non-collinear magnetic order, of which none was calculated, may be lower.", "In our tests on five chlorides and bromides, the gap in r²SCAN with a U was up to 1.5 eV too narrow. We have tested no fluoride, whose gap may be several eV too narrow.", "r²SCAN+U can choose the wrong magnetic order, or give one to a crystal that really has none."], "caution": "The crystal's structure or ground state is in some doubt; see the notes after the results.", "values": {"filled_shells": {"In 5s": {"electrons_per_atom": 1.2, "centre_eV": -3.68, "lower_mark_eV": -8.1, "upper_mark_eV": -0.2}, "In 5p": {"electrons_per_atom": 0.7, "centre_eV": -4.75, "lower_mark_eV": -7.3, "upper_mark_eV": -1.5}, "V 3d": {"electrons_per_atom": 2.9, "centre_eV": -3.5, "lower_mark_eV": -7.3, "upper_mark_eV": -1.3}, "F 2p": {"electrons_per_atom": 5.6, "centre_eV": -5.99, "lower_mark_eV": -7.4, "upper_mark_eV": -4.9}}, "shares_within_0.3_eV_of_the_valence_band_top_percent": {"In 5s": 64, "F 2p": 16, "In 5p": 11, "V 3d": 5, "the rest": 5}, "shares_within_0.3_eV_of_the_conduction_band_bottom_percent": {"V 3d": 48, "In 5s": 32, "F 2p": 13, "In 5p": 5, "the rest": 2}, "shares_of_the_highest_filled_state_percent": {"In 5s": 62, "F 2p": 17, "In 5p": 12, "V 3d": 5, "the rest": 4}, "shares_of_the_lowest_empty_state_percent": {"In 5s": 67, "F 2p": 13, "In 5p": 10, "V 3d": 6, "the rest": 4}}, "structure": {"cell": {"a": 5.887, "b": 7.628, "c": 8.678, "beta": 127.94}, "sites": [["In", "4e", 0.2167, 0.0357, 0.7164], ["V", "2a", 0, 0, 0], ["F", "4e", 0.0546, 0.6392, 0.7038], ["F", "4e", 0.2526, 0.175, 0.1871], ["F", "4e", 0.3312, 0.5965, 0.5166]], "relaxed_in": "r²SCAN+U (U = 1 eV on V)", "starting_structure": "a calculated one from the Alexandria database"}, "ground_state": {"method": "r²SCAN+U", "program": "our DFT code", "energy_above_hull_meV_per_atom": 95, "magnetic_order": "antiferromagnetic"}, "notes_on_the_results": {"notes": ["The remaining notes are on the crystal's structure and ground state.", "The electrons with a U may settle in several states, and this is the lowest that a search found in this cell."]}, "run_times": {"this_property": ["Our DFT code, r²SCAN+U single point with density of states (36 atoms, 4×4×4 k-mesh, 8×8×8 k-mesh for the density of states, spin-polarised): 6.5 min on 16 vCPUs (AMD EPYC)."]}}